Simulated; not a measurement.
{"formula": "LaPd4CuGa2", "space_group": "R-3m", "property": "plasma frequency and Fermi velocity", "method": {"name": "r²SCAN", "program": "The DFT code and BoltzTraP2 26.3.1", "known_error": "In our tests on 28 metals, its plasma frequencies missed the measured ones by 13% in the median and were mostly too high, most of all in the magnets Fe and FeSn, at 1.7 and 2.6 times the measured."}, "notes": ["BoltzTraP2 interpolated the bands from 1118 irreducible k-points. The sums over the Fermi surface are at 300 K, without spin–orbit coupling. The plasma frequency is Drude's, unscreened. All electrons are taken to have one mean free path λ, which isn't calculated. Correlations that make electrons heavier are left out."], "values": {"plasma_frequency_eV": 4.7, "rms_fermi_velocity_1e5_m_per_s": 5.97, "resistivity_times_mean_free_path_1e-16_ohm_m2": 14.3, "lowest_plasma_frequency_eV": 3.75, "highest_plasma_frequency_eV": 5.11, "resistivity_times_mean_free_path_along_best_axis_1e-16_ohm_m2": 12.1, "resistivity_times_mean_free_path_along_worst_axis_1e-16_ohm_m2": 22.5}, "structure": {"cell": {"a": 4.247, "c": 26.526}, "sites": [["La", "3a", 0, 0, 0], ["Pd", "6c", 0, 0, 0.1328], ["Pd", "6c", 0, 0, 0.4049], ["Cu", "3b", 0, 0, 0.5], ["Ga", "6c", 0, 0, 0.2333]], "relaxed_in": "r²SCAN", "starting_structure": "a calculated one from the Alexandria database"}, "ground_state": {"method": "r²SCAN", "program": "dft", "energy_above_hull_meV_per_atom": 67, "magnetic_order": "none"}, "notes_on_the_results": {"notes": ["The plasma frequency is 5.11 eV in the ab plane and 3.75 along c, with a root mean square of 4.70. On their own k-mesh, these sums have 0.41 states per eV and atom at the Fermi level.", "The resistivity times λ is 12.1 × 10⁻¹⁶ Ω m² in the ab plane and 22.5 along c, with a harmonic mean of 14.3."]}, "run_times": {"this_property": ["r²SCAN single point with band energies (8 atoms, 392 k-points, bands at 66 k-points): 25 s on 4 vCPUs (AMD EPYC).", "r²SCAN single point with band energies, 6 runs (8 atoms, 392 k-points): from 9 s (bands at 169 k-points) to 20 s (bands at 1,118 k-points) on 16 vCPUs (AMD EPYC), summing to 82 s.", "BoltzTraP2, band interpolation and Boltzmann transport, 4 runs (8 atoms, 5 bands): from 8 s (169 irreducible k-points) to 14 s (1,118 irreducible k-points) on 4 vCPUs (Intel Xeon), summing to 40 s.", "Together these used 26 vCPU-minutes."]}}